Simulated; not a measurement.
{"formula": "K2TeI6", "space_group": "P2_1/c", "property": "electric field gradients and quadrupole couplings", "method": {"name": "r²SCAN+rVV10", "program": "dft", "known_error": "In our tests on 74 crystals, 83 quadrupole couplings of various elements lay typically 10% from the measured ones, and within 25% four times in five, though small ones can be far off."}, "notes": ["The gradients are for atoms at rest. Vzz is the tensor's principal value of largest size. A coupling is the size of eQVzz/h, for the isotope's tabulated quadrupole moment Q (Stone, IAEA, INDC(NDS)-0833, 2021). A site's number counts its element's sites in the structure's order.", "Spin–orbit coupling is left out, which can move the gradients at and beside Te and I. In our tests it moved some heavy elements' by next to nothing, and Bi's in Bi₂Se₃ by over half.", "The remaining notes are on the crystal's structure and ground state.", "The gap of a halide in r²SCAN+rVV10 is typically 25 to 35% too narrow, by our tests.", "With spin–orbit coupling a gap in r²SCAN+rVV10 is usually too narrow, so it needn't be nearer the real one than the gap without."], "caution": "The crystal's structure or ground state is in some doubt; see the notes after the results.", "structure": {"cell": {"a": 7.889, "b": 8.269, "c": 13.759, "beta": 124.45}, "sites": [["K", "4e", 0.2818, 0.0854, 0.7532], ["Te", "2a", 0, 0, 0], ["I", "4e", 0.1636, 0.0047, 0.2533], ["I", "4e", 0.2307, 0.6976, 0.0382], ["I", "4e", 0.3529, 0.1968, 0.0466]], "relaxed_in": "r²SCAN+rVV10", "starting_structure": "a calculated one from the Materials Project"}, "values": {"sites": {"K": {"Vzz_1e21_V_per_m2": -0.46, "asymmetry": 0.15, "isotope": "39K", "quadrupole_coupling_size_MHz": 0.674, "highest_NQR_line_MHz": 0.338}, "Te": {"Vzz_1e21_V_per_m2": 1.94, "asymmetry": 0.69}, "I1": {"Vzz_1e21_V_per_m2": 60.2, "asymmetry": 0.07, "Vzz_axis": "towards a neighbouring Te", "isotope": "127I", "quadrupole_coupling_size_MHz": 1002, "highest_NQR_line_MHz": 300}, "I2": {"Vzz_1e21_V_per_m2": 60.3, "asymmetry": 0.07, "Vzz_axis": "towards a neighbouring Te", "isotope": "127I", "quadrupole_coupling_size_MHz": 1002, "highest_NQR_line_MHz": 300}, "I3": {"Vzz_1e21_V_per_m2": 59.3, "asymmetry": 0.04, "Vzz_axis": "towards a neighbouring Te", "isotope": "127I", "quadrupole_coupling_size_MHz": 987, "highest_NQR_line_MHz": 296}}}, "ground_state": {"method": "r²SCAN+rVV10", "program": "dft", "energy_above_hull_meV_per_atom": 0, "magnetic_order": "none"}, "notes_on_the_results": {"notes": ["By Löwdin's projections, I1's p orbital along the axis of Vzz holds 1.49 electrons, and the two across it 1.94 each on average; I2's p orbital along the axis of Vzz holds 1.50 electrons, and the two across it 1.94 each on average; I3's p orbital along the axis of Vzz holds 1.50 electrons, and the two across it 1.93 each on average. These counts move charge from anions to cations, so they compare only between sites with like neighbours, and to about 0.03 electron. In our tests such counts followed large changes of a gradient, but not always those of about 10%.", "The remaining notes are on the crystal's structure and ground state.", "Only estimates put some other structures of this formula higher, so one may still be lower. They rest partly on a stored DFT result in the DFT code's r²SCAN, shifted by a fit to the scale of the DFT code's r²SCAN+rVV10, and partly on a structure that a learned potential relaxed, and DFT didn't.", "The ground state's band edges weren't searched for again with spin–orbit coupling, so its gap with that may be too wide."]}, "run_times": {"this_property": ["r²SCAN+rVV10 single point with electric field gradients (18 atoms, 60 k-points): 16 s on 16 vCPUs (AMD EPYC).", "r²SCAN+rVV10 single point (18 atoms, 60 k-points): 32 s on 16 vCPUs (AMD EPYC).", "Together these used 13 vCPU-minutes."]}}